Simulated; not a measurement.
{"formula": "C25H28O4", "space_group": "P1", "property": "effective masses", "method": {"name": "r²SCAN+rVV10 without spin–orbit coupling or phonons, as the bare bands' conductivity masses, averaged over each edge's carriers at 300 K", "program": "The DFT code and BoltzTraP2 26.3.1"}, "notes": ["A carrier's mass is the harmonic mean over directions.", "The distance to the next band is the least at one k-point, among the states within 0.1 eV of the edge.", "A density-of-states mass gives the effective density of states at 300 K, and can lie under the conductivity mass where a band isn't parabolic.", "Values are capped at 50 mₑ. A heavier mass is only rough, and the interpolation's noise can make it far too light.", "Coordinates of k are in the reciprocal axes of the conventional cell.", "The remaining notes are on the crystal's structure and ground state.", "In a crystal of molecules, the gap in r²SCAN+rVV10 was typically 35 to 45% narrower than by G₀W₀ in our tests."], "values": {"electron_mass_mₑ": 11, "electron_masses_by_direction_mₑ": {"at 2° from a": 4.3, "at 10° from [01−1]": 46, "at 11° from [1−1−1]": "over 50"}, "electron_density_of_states_mass_mₑ": 8.3, "effective_density_of_conduction_states_at_300_K_per_cm3": 6e+20, "conduction_bottom_at": "zone-boundary point k = (0.5, 0.5, 0)", "distance_to_the_next_conduction_band_eV": 0.24, "hole_mass_mₑ": 22, "hole_masses_by_direction_mₑ": {"at 7° from [1−11]": 15, "at 19° from a": 17, "at 9° from [011]": "over 50"}, "hole_density_of_states_mass_mₑ": 10, "effective_density_of_valence_states_at_300_K_per_cm3": 8.2e+20, "valence_top_at": "Γ", "distance_to_the_next_valence_band_eV": 0.07}, "structure": {"cell": {"a": 5.554, "b": 10.006, "c": 10.077, "alpha": 61.82, "beta": 81.55, "gamma": 77.89}, "sites": [["C", "1a", 0, 0, 0], ["C", "1a", -0.0038, 0.6138, 0.6686], ["C", "1a", 0.0425, 0.8669, 0.1347], ["C", "1a", 0.0798, 0.5807, 0.8213], ["C", "1a", 0.1938, 0.0501, 0.8939], ["C", "1a", 0.1996, 0.5775, 0.5711], ["C", "1a", 0.2211, 0.7056, 0.801], ["C", "1a", 0.2428, 0.4223, 0.8868], ["C", "1a", 0.2792, 0.7826, 0.1657], ["C", "1a", 0.2514, 0.2644, 0.3369], ["C", "1a", 0.3237, 0.6372, 0.3114], ["C", "1a", 0.2904, -0.0028, 0.3698], ["C", "1a", 0.3503, 0.3696, 0.3733], ["C", "1a", 0.4077, 0.4743, 0.6216], ["C", "1a", 0.4302, 0.967, 0.9241], ["C", "1a", 0.4509, 0.399, 0.7813], ["C", "1a", 0.4723, 0.8339, 0.0593], ["C", "1a", 0.4272, 0.1126, 0.3729], ["C", "1a", 0.5184, 0.3241, 0.4775], ["C", "1a", 0.5148, 0.0513, 0.5319], ["C", "1a", 0.5846, 0.5901, 0.3629], ["C", "1a", 0.5917, 0.4423, 0.5099], ["C", "1a", 0.6336, 0.1639, 0.5495], ["C", "1a", 0.6471, 0.1382, 0.2576], ["C", "1a", 0.8545, 0.5791, 0.9286], ["H", "1a", 0.0777, 0.2401, 0.4049], ["H", "1a", 0.1286, 0.3333, 0.918], ["H", "1a", 0.1026, 0.8179, 0.7561], ["H", "1a", 0.157, 0.1534, 0.7883], ["H", "1a", 0.1306, -0.0225, 0.4503], ["H", "1a", 0.206, 0.3237, 0.2185], ["H", "1a", 0.2816, 0.6825, 0.9093], ["H", "1a", 0.324, 0.4001, 0.9891], ["H", "1a", 0.2276, 0.037, 0.2574], ["H", "1a", 0.3842, 0.7125, 0.724], ["H", "1a", 0.3551, 0.0261, 0.6131], ["H", "1a", 0.4124, 0.8872, 0.3998], ["H", "1a", 0.5842, 0.0049, 0.8438], ["H", "1a", 0.6581, 0.7715, 0.0798], ["H", "1a", 0.6329, 0.6823, 0.3778], ["H", "1a", 0.5881, 0.1763, 0.1447], ["H", "1a", 0.6459, 0.9445, 0.5632], ["H", "1a", 0.7122, 0.5727, 0.2772], ["H", "1a", 0.7744, 0.3996, 0.5555], ["H", "1a", 0.7472, 0.224, 0.2521], ["H", "1a", 0.75, 0.4897, 0.948], ["H", "1a", 0.7329, 0.6899, 0.8829], ["H", "1a", 0.7771, 0.0313, 0.2876], ["H", "1a", 0.8172, 0.0668, 0.9772], ["H", "1a", 0.8552, 0.5435, 0.6873], ["H", "1a", 0.9128, 0.5576, 0.0371], ["H", "1a", 0.8918, 0.8299, 0.2177], ["H", "1a", 0.912, 0.7343, 0.6071], ["O", "1a", 0.1499, 0.6582, 0.4238], ["O", "1a", 0.2494, 0.5179, 0.2907], ["O", "1a", 0.649, 0.3183, 0.8298], ["O", "1a", 0.8192, 0.1217, 0.6217]], "relaxed_in": "r²SCAN+rVV10", "starting_structure": "a measured one from the Crystallography Open Database"}, "ground_state": {"method": "r²SCAN+rVV10", "program": "dft", "energy_above_hull_meV_per_atom": 150, "magnetic_order": "none"}, "notes_on_the_results": {"notes": ["Electrons, whose edge lies at the zone-boundary point k = (0.5, 0.5, 0): 4.28 mₑ at 2° from a, 45.5 at 10° from [01−1] and 130 at 11° from [1−1−1], with a harmonic mean of 11.4. Their density-of-states mass, with all bands and valleys, is 8.27 mₑ. At the edge's own wavevector, the next band lies 0.30 eV higher. Among the states within 0.1 eV of the edge, that vertical distance falls to about 0.24 eV.", "Holes, whose edge lies at Γ: 15.0 mₑ at 7° from [1−11], 16.9 at 19° from a and 110 at 9° from [011], with a harmonic mean of 22.2. Their density-of-states mass, with all bands and valleys, is 10.2 mₑ. At the edge's own wavevector, the next band lies 0.17 eV lower. Among the states within 0.1 eV of the edge, that vertical distance falls to about 0.07 eV.", "The remaining notes are on the crystal's structure and ground state.", "Its volume ends 6% smaller than in the measured structure from which it began. The calculation leaves out thermal and zero-point expansion."], "on_the_method": {"known_error": "We have no test on crystals of molecules or on bands as narrow as its electrons' and holes', whose masses depend strongly on the functional, and whose real carriers often hop as small polarons."}}, "run_times": {"this_property": ["r²SCAN+rVV10 single point with band energies, 4 runs (57 atoms, 24 k-points): from 34 s (bands at 58 k-points) to 2.4 min (bands at 320 k-points) on 16 vCPUs (Intel Xeon), summing to 5.7 min.", "BoltzTraP2, band interpolation and Boltzmann transport (57 atoms, 5 bands, 198 irreducible k-points): 2 s on 4 vCPUs (AMD EPYC).", "Together these used 92 vCPU-minutes."]}}